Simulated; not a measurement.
{"formula": "Ni6AlGe", "space_group": "P4/mmm", "property": "plasma frequency and Fermi velocity", "method": {"name": "r²SCAN", "program": "The DFT code and BoltzTraP2 26.3.1", "known_error": "In our tests on 28 metals, its plasma frequencies missed the measured ones by 13% in the median and were mostly too high, most of all in the magnets Fe and FeSn, at 1.7 and 2.6 times the measured."}, "notes": ["BoltzTraP2 interpolated the bands from 532 irreducible k-points. The sums over the Fermi surface are at 300 K, without spin–orbit coupling. The plasma frequency is Drude's, unscreened. All electrons are taken to have one mean free path λ, which isn't calculated. Correlations that make electrons heavier are left out.", "These are the figures of the magnetic order that is given, and can change much with that order."], "caution": "The crystal's structure or ground state is in some doubt; see the notes after the results.", "values": {"plasma_frequency_eV": 2.91, "rms_fermi_velocity_1e5_m_per_s": 2.22, "resistivity_times_mean_free_path_1e-16_ohm_m2": 15.4, "lowest_plasma_frequency_eV": 2.87, "highest_plasma_frequency_eV": 2.93, "resistivity_times_mean_free_path_along_best_axis_1e-16_ohm_m2": 15.3, "resistivity_times_mean_free_path_along_worst_axis_1e-16_ohm_m2": 15.6, "spin_polarisation_of_current_percent": 0}, "structure": {"cell": {"a": 4.991, "c": 3.529}, "sites": [["Ni", "2e", 0, 0.5, 0.5], ["Ni", "4j", 0.2496, 0.2496, 0], ["Al", "1b", 0, 0, 0.5], ["Ge", "1d", 0.5, 0.5, 0.5]], "relaxed_in": "r²SCAN", "starting_structure": "a calculated one from the Alexandria database"}, "ground_state": {"method": "r²SCAN", "program": "dft", "energy_above_hull_meV_per_atom": 2, "magnetic_order": "ferromagnetic"}, "notes_on_the_results": {"notes": ["The plasma frequency is 2.93 eV in the ab plane and 2.87 along c, with a root mean square of 2.91.", "The resistivity times λ is 15.3 × 10⁻¹⁶ Ω m² in the ab plane and 15.6 along c, with a harmonic mean of 15.4.", "The mean plasma frequency is 2.06 eV for the majority spin and 2.05 eV for the minority spin, which add in squares. In these sums the two spins have 0.09 and 0.63 states per eV and atom, with root-mean-square velocities of 4.46 and 1.67 × 10⁵ m/s. With one relaxation time, the current's spin polarisation is 0%.", "The remaining notes are on the crystal's structure and ground state.", "DFT often gives a metal weak moments that the real one lacks, so this one's may not be real."]}, "run_times": {"this_property": ["r²SCAN single point with band energies, 5 runs (8 atoms, 980 k-points, spin-polarised): from 10 s (bands at 96 k-points) to 19 s (bands at 320 k-points) on 16 vCPUs (AMD EPYC), summing to 73 s.", "BoltzTraP2, band interpolation and Boltzmann transport, 3 runs (8 atoms, 13 bands): from 7 s (96 irreducible k-points) to 10 s (532 irreducible k-points) on 4 vCPUs (AMD EPYC), summing to 26 s.", "Together these used 21 vCPU-minutes."]}}